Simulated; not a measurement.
{"material": "amorphous SiO₂/largely crystalline HfO₂ with an oxide layer of 50% Gd and 50% Ho", "family": "dipole layers between amorphous silica and largely crystalline hafnia", "design": {"dopant": "Ho", "codopant": "Gd", "share": 50}, "added_cations_1e14_per_cm2": {"Gd": 3.63, "Ho": 3.63}, "method": "Learned potentials made this structure. NEP89 quenched the two films, and PET-MAD relaxed them, and then, with every mass set to 25 u, melted the middle of the stack at 5000 K, held it at 3200 K for 4.5 ps, cooled it to 1400 K in 9 ps and then to 100 K, and relaxed it. r²SCAN in VASP at 420 eV (PAW, Γ point, dipole correction) then relaxed it for up to 12 steps, towards 0.12 eV/Å. Atoms tagged 0 stayed where the potentials put them, and those tagged 2 moved as one body. A threshold shift is the vacuum step of a blank, which is the same stack with a layer of HfO₂, less this stack's. The learned potential is poor for open 4f shells, so it melted Y in place of Gd, and only the DFT relaxation tells the two apart. There Gd is trivalent, with its 4f electrons held in the core, so their levels are left out of the gap. The learned potential is poor for open 4f shells, so it melted Y in place of Ho, and only the DFT relaxation tells the two apart. There Ho is trivalent, with its 4f electrons held in the core, so their levels are left out of the gap. Our DFT code has no PAW file of Eu, Gd or Yb with 4f in the core, so VASP calculated these cells. The undoped ones are our DFT code's.", "check_against_measurements": "This method missed its check: for six elements, differences between mean shifts were 0.32 V off, where 0.25 was allowed and predicting no change gives 0.44. That supports a large change's direction, and not its size. The other quantities are unchecked. Measured with Gd alone, in other stacks: about −0.35 V from a cap of unknown dose, though +0.11 V without the gate's silicon overlayer (Caraveo-Frescas et al., Applied Physics Letters, 2012). No measured shift was compared for Ho.", "limits": "There is no silicon channel, gate metal or fixed charge, and the layer was put at the interface by hand. The potentials have no explicit long-range electrostatics. PET-MAD's energies favour large dipoles more than r²SCAN's do, so it probably exaggerates differences between layers. The slab's free faces can set its gap. The melt's height is fixed by an assumed volume for each oxide, which the added thickness mostly repeats.", "note": "This is one small glass. Its step scatters from glass to glass by 0.6 to 1.2 V, depending on the layer, so only the mean of many is a prediction. A state's shares are of its weight inside VASP's PAW spheres, and another division would give other shares.", "caution": "Some of these results are doubtful; see the notes after them.", "zero_of_the_shifts": "The blank only adds HfO₂ to HfO₂, which should shift nothing, yet its vacuum step lies 0.26 ± 0.05 V from that of the stack with no layer, for an unknown cause. So the zero of these shifts is unsure by about that much, and those from the blank were mostly more negative than the measured ones.", "threshold_shift_of_all_cells_V": {"mean": -0.358, "standard_error": 0.07, "cells": 127, "mean_from_the_stack_with_no_layer": -0.099}, "r2SCAN": {"vacuum_step_hafnia_less_silica_eV": -0.786, "slab_gap_eV": 4.241, "highest_filled_state_shares": {"Si": 0.0, "O": 0.9, "Hf": 0.02, "Gd": 0.05, "Ho": 0.03}, "lowest_empty_state_shares": {"Si": 0.02, "O": 0.28, "Hf": 0.2, "Gd": 0.17, "Ho": 0.33}, "threshold_shift_V": -0.741, "largest_force_left_eV_per_angstrom": 0.152, "dopants": {"Gd": {"effective_coordination_number": 5.23, "oxygen_bond_angstrom": 2.276, "share_of_its_oxygens_on_Si": 0.4, "share_of_its_oxygens_on_Hf": 0.5}, "Ho": {"effective_coordination_number": 4.69, "oxygen_bond_angstrom": 2.204, "share_of_its_oxygens_on_Si": 0.59, "share_of_its_oxygens_on_Hf": 0.35}}, "Si_O_Si_bridges": 41, "oxygens_on_one_Si": 14, "O_O_bonds": 0}, "structure_from_the_learned_potentials": {"cell_angstrom": [10.5, 10.5, 29.0], "elements": "Si Si O O Si O Si O Si Si O O O O O O Si O O Si O O Si O O O O O Si O O O O Si O O Si Si O O Si O Si Si O O Si Si O O O O O O Si O O O O O O O Si O O Si O Si Si O O Si O O O Hf Hf O Hf Hf O Hf Hf O O O O O O Hf O O O O O O O O O Hf Hf O O O Hf Hf O O O Hf O O O O Hf O Hf O O Hf Hf O Hf Hf Hf Hf O O O O O Hf O Hf O O O O O Hf O O O Hf O Gd O O Gd Gd Ho O O Ho O O O O O Ho O Ho O Gd", "tags": "10101111000111100010000110110000000110011110001110101001110001100001000111221222111212212211122122212112111212222121112212112121112222112121112211111111111111111111", "positions_angstrom": [[0.258, 5.172, 10.846], [3.743, 7.962, 6.045], [9.851, 4.835, 12.142], [6.683, 7.696, 7.94], [10.082, 4.573, 16.696], [1.311, 7.951, 9.312], [6.619, 1.403, 11.684], [2.632, 5.547, 8.953], [7.82, 4.75, 7.098], [2.595, 2.684, 7.375], [5.491, 1.182, 6.212], [9.693, 1.864, 13.534], [3.888, 5.587, 12.884], [6.297, 0.834, 13.242], [5.246, 1.091, 10.853], [7.615, 5.301, 8.617], [2.109, 6.927, 8.355], [10.08, 1.79, 8.211], [6.363, 6.825, 10.382], [6.416, 6.373, 8.825], [4.412, 10.348, 8.174], [3.906, 3.559, 7.694], [4.159, 0.345, 6.637], [7.91, 0.531, 11.148], [4.797, 1.246, 15.317], [9.396, 4.462, 6.935], [1.769, 5.553, 11.442], [7.053, 2.91, 11.797], [6.806, 7.455, 6.328], [1.114, 6.364, 7.223], [6.284, 1.548, 8.708], [2.072, 2.208, 8.811], [2.573, 7.153, 5.193], [4.028, 4.717, 8.815], [5.128, 5.672, 8.162], [0.283, 4.021, 9.698], [10.186, 7.937, 9.41], [6.64, 1.864, 7.142], [7.368, 5.939, 6.073], [3.867, 7.208, 10.803], [0.331, 1.303, 12.484], [9.771, 3.328, 15.762], [8.962, 9.865, 11.559], [9.496, 8.738, 6.4], [3.752, 9.564, 5.745], [1.523, 3.654, 6.701], [6.258, 1.608, 14.723], [0.54, 2.42, 9.411], [4.203, 4.522, 10.434], [0.493, 5.216, 5.005], [5.548, 8.246, 12.588], [6.892, 3.44, 6.865], [10.335, 10.254, 12.348], [9.544, 8.254, 7.962], [1.056, 6.641, 5.631], [9.963, 6.526, 10.257], [9.504, 9.096, 10.261], [0.327, 1.79, 10.893], [3.296, 7.754, 7.61], [2.926, 1.389, 6.484], [8.011, 1.134, 6.745], [1.749, 1.541, 13.176], [3.445, 5.703, 11.346], [10.473, 7.84, 5.448], [5.292, 7.533, 5.713], [9.605, 1.288, 6.717], [10.063, 10.273, 6.335], [5.388, 0.283, 9.423], [0.107, 3.94, 5.997], [7.954, 8.522, 5.858], [10.096, 2.412, 5.609], [5.335, 7.967, 11.028], [6.036, 8.968, 16.475], [7.744, 7.635, 18.413], [1.956, 4.004, 22.178], [8.676, 0.503, 23.56], [7.155, 2.119, 18.858], [4.675, 7.509, 21.984], [3.429, 0.505, 23.569], [6.09, 2.255, 22.459], [0.827, 0.499, 18.31], [9.879, 7.542, 16.011], [1.581, 9.054, 18.052], [9.927, 4.007, 21.974], [0.612, 2.348, 20.268], [9.926, 0.506, 21.977], [4.725, 2.258, 23.936], [2.349, 1.942, 16.703], [4.675, 0.509, 21.982], [0.843, 5.755, 22.459], [0.164, 4.001, 18.186], [0.143, 6.86, 14.248], [8.509, 9.531, 19.733], [9.924, 7.506, 21.974], [1.956, 7.507, 22.179], [5.754, 5.369, 19.806], [9.974, 2.258, 23.934], [7.534, 9.256, 23.983], [7.533, 5.751, 23.988], [7.605, 9.558, 17.743], [6.09, 9.255, 22.461], [0.956, 5.514, 16.447], [8.061, 3.9, 18.424], [2.283, 2.256, 23.995], [9.417, 7.687, 19.907], [9.884, 0.548, 19.831], [2.876, 7.211, 18.246], [2.284, 9.256, 23.994], [0.544, 9.2, 20.207], [3.428, 7.505, 23.571], [7.205, 0.505, 22.168], [4.675, 4.013, 21.984], [1.955, 0.505, 22.181], [3.942, 7.225, 15.184], [0.842, 2.255, 22.463], [3.442, 1.858, 19.344], [7.115, 5.699, 18.358], [5.498, 3.053, 18.025], [9.974, 9.252, 23.934], [8.679, 7.502, 23.56], [9.511, 4.027, 19.971], [7.532, 2.253, 23.982], [1.78, 2.414, 18.567], [4.488, 7.748, 16.939], [0.842, 9.254, 22.462], [1.545, 5.799, 18.518], [7.206, 4.005, 22.169], [5.964, 2.383, 20.431], [8.622, 2.2, 20.29], [3.489, 9.529, 17.63], [7.202, 7.503, 22.176], [3.428, 4.005, 23.57], [9.974, 5.753, 23.931], [8.678, 4.003, 23.558], [0.618, 5.683, 20.285], [8.736, 1.021, 17.999], [4.725, 5.756, 23.946], [6.234, 0.34, 18.47], [2.282, 5.756, 23.99], [4.601, 3.695, 19.748], [2.781, 4.288, 18.889], [7.43, 0.768, 15.488], [4.727, 9.258, 23.94], [6.088, 5.753, 22.467], [6.471, 3.187, 14.647], [8.879, 6.838, 12.937], [5.592, 9.275, 10.064], [8.228, 7.76, 14.878], [5.422, 5.286, 14.617], [4.404, 0.984, 17.526], [2.222, 6.102, 14.446], [8.172, 8.854, 12.506], [8.947, 5.732, 16.782], [2.968, 2.351, 14.713], [9.237, 9.454, 16.562], [8.54, 5.827, 20.021], [0.105, 7.442, 18.276], [7.322, 5.524, 13.559], [1.181, 8.59, 16.225], [9.582, 1.08, 15.876], [5.718, 6.108, 16.923], [8.345, 3.626, 13.284], [3.376, 4.357, 15.053], [6.692, 9.101, 14.188]]}, "structure_after_r2SCAN": {"cell_angstrom": [10.5, 10.5, 29.0], "elements": "Si Si O O Si O Si O Si Si O O O O O O Si O O Si O O Si O O O O O Si O O O O Si O O Si Si O O Si O Si Si O O Si Si O O O O O O Si O O O O O O O Si O O Si O Si Si O O Si O O O Hf Hf O Hf Hf O Hf Hf O O O O O O Hf O O O O O O O O O Hf Hf O O O Hf Hf O O O Hf O O O O Hf O Hf O O Hf Hf O Hf Hf Hf Hf O O O O O Hf O Hf O O O O O Hf O O O Hf O Gd O O Gd Gd Ho O O Ho O O O O O Ho O Ho O Gd", "tags": "10101111000111100010000110110000000110011110001110101001110001100001000111221222111212212211122122212112111212222121112212112121112222112121112211111111111111111111", "positions_angstrom": [[0.22, 5.122, 10.803], [3.743, 7.962, 6.045], [9.823, 4.764, 12.088], [6.683, 7.696, 7.94], [9.962, 4.509, 16.443], [1.282, 7.93, 9.317], [6.684, 1.433, 11.571], [2.629, 5.539, 8.933], [7.82, 4.75, 7.098], [2.595, 2.684, 7.375], [5.491, 1.182, 6.212], [9.536, 1.691, 13.411], [3.814, 5.717, 12.795], [6.411, 0.874, 13.126], [5.254, 1.096, 10.831], [7.615, 5.301, 8.617], [2.109, 6.927, 8.355], [10.08, 1.79, 8.211], [6.366, 6.827, 10.38], [6.416, 6.373, 8.825], [4.412, 10.348, 8.174], [3.906, 3.559, 7.694], [4.159, 0.345, 6.637], [7.924, 0.527, 10.967], [4.715, 1.204, 15.051], [9.396, 4.462, 6.935], [1.72, 5.556, 11.376], [7.134, 2.934, 11.65], [6.806, 7.455, 6.328], [1.114, 6.364, 7.223], [6.284, 1.548, 8.708], [2.072, 2.208, 8.811], [2.573, 7.153, 5.193], [4.028, 4.717, 8.815], [5.128, 5.672, 8.162], [0.287, 4.018, 9.623], [10.152, 7.868, 9.398], [6.64, 1.864, 7.142], [7.368, 5.939, 6.073], [3.834, 7.213, 10.654], [0.262, 1.264, 12.404], [9.606, 3.287, 15.492], [8.921, 9.865, 11.506], [9.496, 8.738, 6.4], [3.752, 9.564, 5.745], [1.523, 3.654, 6.701], [6.204, 1.64, 14.586], [0.538, 2.424, 9.386], [4.177, 4.514, 10.43], [0.493, 5.216, 5.005], [5.475, 8.185, 12.532], [6.892, 3.44, 6.865], [10.391, 10.198, 12.138], [9.544, 8.254, 7.962], [1.056, 6.641, 5.631], [9.925, 6.437, 10.171], [9.333, 8.882, 10.305], [0.289, 1.816, 10.851], [3.296, 7.754, 7.61], [2.926, 1.389, 6.484], [8.011, 1.134, 6.745], [1.642, 1.57, 13.13], [3.382, 5.735, 11.262], [10.473, 7.84, 5.448], [5.292, 7.533, 5.713], [9.605, 1.288, 6.717], [10.063, 10.273, 6.335], [5.39, 0.282, 9.414], [0.107, 3.94, 5.997], [7.954, 8.522, 5.858], [10.096, 2.412, 5.609], [5.291, 7.958, 10.968], [5.874, 9.007, 16.409], [7.687, 7.595, 18.159], [1.898, 3.958, 21.865], [8.618, 0.456, 23.246], [7.08, 2.091, 18.596], [4.616, 7.462, 21.671], [3.371, 0.459, 23.256], [6.032, 2.208, 22.146], [0.717, 0.472, 17.996], [9.716, 7.49, 15.776], [1.439, 9.005, 17.807], [9.868, 3.961, 21.66], [0.543, 2.282, 19.98], [9.867, 0.459, 21.664], [4.667, 2.212, 23.622], [2.322, 1.908, 16.478], [4.617, 0.462, 21.668], [0.784, 5.709, 22.146], [0.08, 3.918, 17.907], [-0.018, 6.854, 14.028], [8.461, 9.472, 19.497], [9.866, 7.46, 21.661], [1.897, 7.46, 21.866], [5.69, 5.336, 19.54], [9.915, 2.211, 23.62], [7.475, 9.21, 23.67], [7.474, 5.704, 23.675], [7.523, 9.537, 17.569], [6.032, 9.209, 22.148], [0.822, 5.461, 16.179], [7.991, 3.856, 18.162], [2.224, 2.209, 23.682], [9.34, 7.622, 19.632], [9.812, 0.519, 19.552], [2.75, 7.14, 18.018], [2.225, 9.209, 23.681], [0.485, 9.152, 19.892], [3.369, 7.459, 23.258], [7.146, 0.458, 21.855], [4.617, 3.966, 21.671], [1.897, 0.459, 21.868], [3.821, 7.281, 15.066], [0.784, 2.208, 22.15], [3.386, 1.818, 19.096], [7.067, 5.664, 18.107], [5.432, 3.011, 17.748], [9.916, 9.205, 23.621], [8.62, 7.455, 23.247], [9.432, 3.972, 19.69], [7.473, 2.206, 23.669], [1.739, 2.367, 18.31], [4.37, 7.707, 16.824], [0.783, 9.208, 22.149], [1.439, 5.73, 18.224], [7.147, 3.959, 21.856], [5.9, 2.383, 20.142], [8.553, 2.16, 20.016], [3.335, 9.457, 17.451], [7.143, 7.456, 21.862], [3.369, 3.958, 23.257], [9.916, 5.706, 23.618], [8.62, 3.956, 23.245], [0.537, 5.625, 19.989], [8.656, 0.952, 17.788], [4.666, 5.709, 23.632], [6.183, 0.291, 18.366], [2.224, 5.709, 23.677], [4.529, 3.666, 19.447], [2.7, 4.241, 18.599], [7.313, 0.844, 15.476], [4.668, 9.211, 23.627], [6.03, 5.706, 22.154], [6.383, 3.219, 14.512], [8.692, 6.846, 12.692], [5.59, 9.271, 10.04], [8.006, 7.612, 14.741], [5.357, 5.339, 14.479], [4.368, 0.85, 17.288], [2.123, 6.172, 14.285], [8.115, 9.02, 12.588], [8.83, 5.668, 16.558], [2.934, 2.394, 14.545], [9.062, 9.415, 16.265], [8.47, 5.772, 19.74], [-0.002, 7.369, 17.998], [7.228, 5.447, 13.308], [1.024, 8.551, 15.981], [9.507, 1.016, 15.703], [5.636, 6.108, 16.731], [8.328, 3.608, 13.239], [3.233, 4.414, 14.878], [6.543, 9.122, 14.156]]}, "notes_on_the_results": {"known_limit": "Where our DFT code holds a lanthanide's 4f shell in the core, it uses pslibrary's PAW files with an added f projector. That projector was set by agreement with VASP, so a repeat in VASP isn't wholly independent. "}, "run_times": ["melt and quench of 2 cells with the learned potential PET-MAD, 64 runs (164 atoms): 2,110 to 5,670 s each on 4 vCPUs (AMD EPYC, Intel Xeon).", "r²SCAN relaxation in VASP, 128 runs (164 atoms): 1,532 to 10,243 s each on 16 vCPUs (AMD EPYC, Intel Xeon).", "HSE06 single point in VASP, 4 runs (164 atoms): 1,679 to 2,540 s each on 16 vCPUs (AMD EPYC, Intel Xeon)."]}